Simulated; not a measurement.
{"formula": "Zr3GeSi", "space_group": "Cmmm", "property": "relaxed structure and formation energy", "method": {"name": "r²SCAN", "program": "dft", "known_error": "On alloys and other crystals with few anions or none in our tests, it missed measured formation enthalpies by 0.05 eV per atom and volumes by 1.5% on average. Its competing phases and elements may have used any of our builds. Put on one zero, their energies agreed within 0.13 meV per atom in nine of ten, but about one magnetic run in fifty ended in another state."}, "notes": ["A learned potential took the relaxation's first steps, and DFT finished it. No distortion of lower symmetry was looked for, except any that an order of spins or orbitals brings, so the crystal may be unstable against one.", "The hull is built from a list of measured and predicted phases of these elements, in the same method. Most of those were relaxed by a learned potential and then loosely by DFT, which in a few left the potential's cell as it was.", "In our tests the cohesive energies of 22 transition metals missed by 0.4 eV per atom on average, and a compound carries its elements' errors in proportion.", "The states at the Fermi level are averaged over about 0.1 eV.", "A label such as Zr1 counts that element's sites, in the structure's order.", "The formation energy is relative to ω-Zr (lower in r²SCAN than its usual form), diamond Ge and diamond Si.", "Our list of phases has no other structure of this formula, so none was compared."], "structure": {"cell": {"a": 10.104, "b": 10.135, "c": 3.732}, "sites": [["Zr", "4e", 0.25, 0.25, 0], ["Zr", "4h", 0.1757, 0, 0.5], ["Zr", "4j", 0, 0.3301, 0.5], ["Ge", "4i", 0, 0.1272, 0], ["Si", "4g", 0.377, 0, 0]], "relaxed_in": "r²SCAN", "before_relaxation": {"source": "a calculated one, made by putting other elements into a structure from the Materials Project or the Crystallography Open Database and relaxing it with the learned potential PET-OMat", "space_group": "Cmmm", "cell": {"a": 10.118, "b": 10.152, "c": 3.735}, "sites": [["Zr", "4e", 0.25, 0.25, 0], ["Zr", "4h", 0.1768, 0, 0.5], ["Zr", "4j", 0, 0.3304, 0.5], ["Ge", "4i", 0, 0.1277, 0], ["Si", "4g", 0.3764, 0, 0]]}}, "values": {"formation_energy_eV_per_atom": -0.911, "energy_above_hull_meV_per_atom": 1, "cohesive_energy_eV_per_atom": 6.03, "band_gap_eV": 0.0, "states_at_fermi_level_per_eV_per_atom": 0.77, "unenhanced_sommerfeld_coefficient_mJ_per_K2_per_mol_of_atoms": 1.82, "density_g_per_cm3": 6.51, "volume_Å3_per_atom": 19.11, "magnetic_order": "none", "dimensions_of_bonding": 3, "is_polar": false, "nearest_neighbours_Å": {"Si–Si": 2.48, "Ge–Ge": 2.58, "Zr–Si": 2.76, "Zr–Ge": 2.78}, "neighbours": {"Zr1": "2 Ge at 2.82 Å, 2 Si at 2.84 Å and 10 Zr (4 at 3.23, 4 at 3.24 and 2 at 3.73 Å)", "Zr2": "2 Si at 2.76 Å, 4 Ge at 2.88 Å and 11 Zr at 3.23 to 3.79 Å", "Zr3": "2 Ge at 2.78 Å, 4 Si at 2.83 Å and 11 Zr at 3.24 to 3.79 Å", "Ge": "1 Ge at 2.58 Å and 8 Zr (2 at 2.78, 2 at 2.82 and 4 at 2.88 Å)", "Si": "1 Si at 2.48 Å and 8 Zr (2 at 2.76, 4 at 2.83 and 2 at 2.84 Å)"}, "shortest_distances_of_other_pairs_Å": {"Ge–Si": 3.98}, "lowest_mixture_of_other_formulas": [{"formula": "Zr3Ge2", "space_group": "P4/mbm", "share_of_atoms": 0.5, "formation_energy_eV_per_atom": -0.894, "structure_is_by_analogy": true}, {"formula": "Zr3Si2", "space_group": "P4/mbm", "share_of_atoms": 0.5, "formation_energy_eV_per_atom": -0.928, "structure_is_from": "the Materials Project"}], "energy_above_that_mixture_meV_per_atom": 1}, "notes_on_the_results": {"notes": ["No lower state came from starting with parallel or opposed spins. The first, coarse run had moments, which died in the relaxation."]}, "run_times": {"relaxation_and_ground_state": ["The learned potential PET-MAD, first guess at the structure, which DFT may not use (10 atoms): 11 s on 4 vCPUs (Intel Xeon).", "r²SCAN single point, 12 runs: from 6 s (10 atoms, 192 k-points, light settings) to 94 s (20 atoms, 96 k-points, spin-polarised, light settings) on 4 vCPUs, summing to 5.0 min.", "r²SCAN single point (10 atoms, 160 k-points, spin-polarised, light settings): 7 s on 16 vCPUs (AMD EPYC).", "r²SCAN relaxation, 2 runs (10 atoms, 192 k-points, spin-polarised, 5 steps): 31 to 37 s each on 4 vCPUs.", "r²SCAN single point with band energies (10 atoms, 224 k-points, bands at 202 k-points): 38 s on 4 vCPUs (AMD EPYC).", "Together these used 30 vCPU-minutes."]}}